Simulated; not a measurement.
{"formula": "CsTeSe3", "space_group": "P2_1/c", "property": "point defect", "of": {"defect": "Br on Se's site", "site": ["Se", "4e", 0.3469, 0.0059, 0.7095]}, "method": {"name": "DD-RSH-CAM supercell at one k-point, with the atoms held where r²SCAN+rVV10 left them after a search in PBEsol, and corrected for its size", "program": "VASP 6.6.1, with our DFT code for the band gap and the permittivities, and pydefect 0.10.1 for the correction", "known_error": "Seventeen donors' levels were 0.19 eV from measured ones on average, but the six deeper than 0.1 eV were 0.4 off and the worst 1.7."}, "notes": ["Charges from +1 to −1 were calculated, in a supercell of 60 atoms whose images lie 10.1 Å apart. There, at one mean-value k-point, away from Γ, VASP relaxed 13 defect structures with PBEsol, and then, with r²SCAN+rVV10, the best at each charge that the defect held. A relaxation stops, often at its first step in the second functional, once it is predicted to gain under 4 meV more in the first or 8 meV in the second, and that gain is counted. One that runs out of steps may have up to 50 meV left. The size correction (after Kumagai and Oba) uses a static permittivity of 8 to 23 by axis. Of three sites it is on the one that is lowest at a charge of +1, by 0.06 and 0.61 eV in PBEsol. Its other charges were started only there, and on another site its levels may differ.", "VASP then ran DD-RSH-CAM on four of the defect's structures and on the perfect cell, with the atoms held. Those are the states that were stable in r²SCAN or might become so, and the hybrid hasn't tested any other charge. The valence-band top is the perfect cell's highest level, moved by r²SCAN's step from its k-point to the true top, and the gap of 1.5 eV is DD-RSH-CAM's by our DFT code. These values leave out spin–orbit coupling, which narrows the ground state's gap by 0.02 eV. DD-RSH-CAM's share of exact exchange falls from 100% at short range to 12% at long range, which is the inverse of the crystal's electronic permittivity, and is half way between at 0.4 Å.", "Only the nearest neighbours are listed, so longer bonds may be left out.", "The remaining notes are on the crystal's structure and ground state.", "Without spin–orbit coupling, a narrow gap in r²SCAN+rVV10 of a compound of Sb, Te, Hg or Tl can be too wide as well as too narrow."], "caution": "Some of these results are doubtful; see the notes after them.", "values": {"host_band_gap_eV": 1.49, "stable_charges": [1, -1], "further_charges_may_be_stable": true, "transition_levels": [{"charges": "+1/-1", "above_valence_band_eV": 0.56, "below_conduction_band_eV": 0.93}]}, "structure": {"cell": {"a": 7.44, "b": 6.756, "c": 13.426, "beta": 95.66}, "sites": [["Cs", "4e", 0.1384, 0.1104, 0.3568], ["Te", "4e", 0.3762, 0.5663, 0.6246], ["Se", "4e", 0.1151, 0.5975, 0.4678], ["Se", "4e", 0.3469, 0.0059, 0.7095], ["Se", "4e", 0.4528, 0.1982, 0.5798]], "relaxed_in": "r²SCAN+rVV10", "starting_structure": "a calculated one from the Materials Project"}, "ground_state": {"method": "r²SCAN+rVV10", "program": "our DFT code", "energy_above_hull_meV_per_atom": 0, "magnetic_order": "none"}, "notes_on_the_results": {"notes": ["As the Fermi level rises through the gap, the defect's charge goes from +1 to −1. (+1/−1) lies 0.56 eV above the valence-band top and 0.93 eV below the conduction-band bottom. It takes more than one electron at once, but there the charge 0 lies 0.07 eV higher, so near that a negative U isn't shown.", "Counting from the valence-band top, the study from r²SCAN+rVV10's energies, in HSE06's gap of 1.3 eV, has (+1/−1) at 0.35 eV. That puts (+1/−1) 0.95 eV below HSE06's conduction-band bottom.", "At a charge of +1, it has 1 Se at 2.91 Å and 2 Te at 3.24 to 3.29 Å, where Se had 1 Se at 2.37 Å and 2 Te at 2.91 to 3.20 Å, and lies 0.3 Å off the site, and one Se atom has moved 0.8 Å away from the defect's site. At a charge of −1, it has 2 Te at 3.13 to 3.17 Å, 2 Cs at 3.37 to 3.53 Å and 3 Se at 3.40 to 3.74 Å, where Se had 2 Se at 2.37 to 3.70 Å, 2 Te at 2.91 to 3.20 Å and 1 Cs at 3.69 Å, and lies 0.8 Å off the site.", "At a charge of −1, DD-RSH-CAM leaves a force of 0.8 eV/Å, net of any in the perfect cell, on an atom, so that state might gain up to some tenths of an eV by relaxing."]}, "run_times": {"this_property": ["Our DFT code, r²SCAN DFPT permittivity and Born charges with their ground state (20 atoms, 36 k-points, further k-points of its own for the field's response): 11 min on 4 vCPUs (AMD EPYC).", "Our DFT code, RPA@r²SCAN dielectric matrix at one q-point with its ground state (20 atoms, 2 k-points, 2,802 empty bands, 100 eV screening cutoff): 2.9 min on 16 vCPUs (AMD EPYC).", "Our DFT code, DD-RSH-CAM single point (20 atoms, 24 k-points): 5.6 min on 32 vCPUs (Intel Xeon).", "Our DFT code, DD-RSH-CAM's screened stand-in single point with band energies (20 atoms, 24 k-points, bands at 3 k-points): 8.4 min on 32 vCPUs (Intel Xeon).", "Our DFT code, r²SCAN single point (20 atoms, 18 k-points): 13 s on 4 vCPUs (Intel Xeon 6975P-C).", "Our DFT code, r²SCAN single point (20 atoms, 60 k-points): 12 s on 16 vCPUs (AMD EPYC).", "Our DFT code, r²SCAN single point with band energies, 4 runs (20 atoms): from 16 s (18 k-points, bands at 10 k-points) to 97 s (18 k-points, bands at 26 k-points) on 4 vCPUs, summing to 4.0 min.", "Our DFT code, HSE06 single point with band energies (20 atoms, 24 k-points, bands at 3 k-points): 6.1 min on 32 vCPUs (Intel Xeon).", "Our DFT code, r²SCAN DFPT Γ-point phonons, permittivity and Born charges with their ground state (20 atoms, 36 k-points, further k-points of its own for the field's response): 4.0 min on 16 vCPUs (AMD EPYC).", "pydefect, finite-size charge corrections, 40 runs: 2 to 6 s each on 4 vCPUs (AMD EPYC), summing to 2.4 min.", "Its runs, timed or not, include those on the perfect crystal, and the semilocal search for the defect's structures."]}}